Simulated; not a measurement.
{"series": "Core levels after adsorption of BH3 on Ru(0001)", "what_changes": "how the surface is ended", "about": "These values are gathered from the members' own records, and the series may have further members that aren't given here. A pair of members is compared in the methods that have both. The methods disagree on it if two put it in opposite orders, each by more than any stated margin, and it's otherwise too close to tell if one is within that margin. Signs are counted likewise. A percentage is null where the mean size is within the margin. Agreement between methods doesn't show that they're right.", "quantities": [{"quantity": "B 1s binding energy from the Fermi level, in eV", "methods_and_checks": ["Plane-wave PAW DFT in VASP 6.6.1, as the difference of total energies with and without a core hole, corrected on a surface for the hole's periodic images. Each functional takes the same structure, which r²SCAN+rVV10 in our DFT code relaxed, mostly from a learned potential's proposal. Each element's binding energies are tied to one measured line, so the functionals' agreement on their size shows little, and it's their changes between members that test them. The runs have a frozen core, and on our test molecules r²SCAN's 2p shifts of Al, Si, P and S were on average 6 to 7% larger than all-electron PySCF's, by up to 0.6 eV, and some metals' were off by as large a share or more. A small shift whose initial- and final-state parts nearly cancel can be off by a larger one. A member with unlike atoms of an element gives the sort that its note names. Unless the quantity names an element, that atom can be of another element from one member to the next, as the one that binds comes first. Outside metals each face has its own zero, its vacuum level, so a change of binding energy between faces includes that of their potentials, and spectra wouldn't show it as it stands. Members can differ in their site and coverage, and their own records have the known errors."], "members": [{"member": "bare Ru(0001)", "note": "1s of B in BH3, bonded to 3 H, and to 3 Ru of the surface; its sort is unchecked against measurements", "r²SCAN": 188.77, "RPBE": 189.13, "PBEsol": 189.02}, {"member": "Ru(0001), with a full layer of H in fcc hollows", "note": "1s of B in BH3, bonded to 4 H, and to 3 Ru of the surface; its sort is unchecked against measurements", "r²SCAN": 189.11, "RPBE": 189.49, "PBEsol": 189.4}, {"member": "Ru(0001), with a quarter layer of O in hcp hollows (2×2)", "note": "1s of B in BH3, bonded to 3 H, and to 3 Ru of the surface; its sort is unchecked against measurements", "r²SCAN": 188.3, "RPBE": 188.72, "PBEsol": 188.63}], "agreement": {"margin": 0.1, "all methods": {"on_each_member's_sign": {"agree": 3, "disagree": 0}, "on_each_pair's_order": {"agree": 3, "disagree": 0}}, "RPBE against r²SCAN": {"on_each_member's_sign": {"agree": 3, "disagree": 0}, "on_each_pair's_order": {"agree": 3, "disagree": 0}, "mean_difference": 0.387, "mean_absolute_difference_as_percent_of_the_mean_size": 0.2, "mean_absolute_difference_in_changes_between_members_as_percent_of_their_mean_size": 7.4}, "PBEsol against r²SCAN": {"on_each_member's_sign": {"agree": 3, "disagree": 0}, "on_each_pair's_order": {"agree": 3, "disagree": 0}, "mean_difference": 0.29, "mean_absolute_difference_as_percent_of_the_mean_size": 0.2, "mean_absolute_difference_in_changes_between_members_as_percent_of_their_mean_size": 9.9}}}, {"quantity": "shift from free BH3's B bonded to 3 H, in eV", "methods_and_checks": ["Plane-wave PAW DFT in VASP 6.6.1, as the difference of total energies with and without a core hole, corrected on a surface for the hole's periodic images. Each functional takes the same structure, which r²SCAN+rVV10 in our DFT code relaxed, mostly from a learned potential's proposal. Each element's binding energies are tied to one measured line, so the functionals' agreement on their size shows little, and it's their changes between members that test them. The runs have a frozen core, and on our test molecules r²SCAN's 2p shifts of Al, Si, P and S were on average 6 to 7% larger than all-electron PySCF's, by up to 0.6 eV, and some metals' were off by as large a share or more. A small shift whose initial- and final-state parts nearly cancel can be off by a larger one. A member with unlike atoms of an element gives the sort that its note names. Unless the quantity names an element, that atom can be of another element from one member to the next, as the one that binds comes first. Outside metals each face has its own zero, its vacuum level, so a change of binding energy between faces includes that of their potentials, and spectra wouldn't show it as it stands. Members can differ in their site and coverage, and their own records have the known errors."], "members": [{"member": "bare Ru(0001)", "note": "1s of B in BH3, bonded to 3 H, and to 3 Ru of the surface; counted from free BH3's B bonded to 3 H; its sort is unchecked against measurements", "r²SCAN": -4.02, "RPBE": -4.23, "PBEsol": -4.0}, {"member": "Ru(0001), with a full layer of H in fcc hollows", "note": "1s of B in BH3, bonded to 4 H, and to 3 Ru of the surface; counted from free BH3's B bonded to 3 H; its sort is unchecked against measurements", "r²SCAN": -3.72, "RPBE": -3.9, "PBEsol": -3.76}, {"member": "Ru(0001), with a quarter layer of O in hcp hollows (2×2)", "note": "1s of B in BH3, bonded to 3 H, and to 3 Ru of the surface; counted from free BH3's B bonded to 3 H; its sort is unchecked against measurements", "r²SCAN": -4.32, "RPBE": -4.48, "PBEsol": -4.25}], "agreement": {"margin": 0.1, "all methods": {"on_each_member's_sign": {"agree": 3, "disagree": 0}, "on_each_pair's_order": {"agree": 3, "disagree": 0}}, "RPBE against r²SCAN": {"on_each_member's_sign": {"agree": 3, "disagree": 0}, "on_each_pair's_order": {"agree": 3, "disagree": 0}, "mean_difference": -0.183, "mean_absolute_difference_as_percent_of_the_mean_size": 4.6, "mean_absolute_difference_in_changes_between_members_as_percent_of_their_mean_size": 8.3}, "PBEsol against r²SCAN": {"on_each_member's_sign": {"agree": 3, "disagree": 0}, "on_each_pair's_order": {"agree": 3, "disagree": 0}, "mean_difference": 0.0167, "mean_absolute_difference_as_percent_of_the_mean_size": 1.1, "mean_absolute_difference_in_changes_between_members_as_percent_of_their_mean_size": 18.3}}}, {"quantity": "shift from the substrate's own line, of a surface atom that the species has changed, in eV", "methods_and_checks": ["Plane-wave PAW DFT in VASP 6.6.1, as the difference of total energies with and without a core hole, corrected on a surface for the hole's periodic images. Each functional takes the same structure, which r²SCAN+rVV10 in our DFT code relaxed, mostly from a learned potential's proposal. Each element's binding energies are tied to one measured line, so the functionals' agreement on their size shows little, and it's their changes between members that test them. The runs have a frozen core, and on our test molecules r²SCAN's 2p shifts of Al, Si, P and S were on average 6 to 7% larger than all-electron PySCF's, by up to 0.6 eV, and some metals' were off by as large a share or more. A small shift whose initial- and final-state parts nearly cancel can be off by a larger one. A member with unlike atoms of an element gives the sort that its note names. Unless the quantity names an element, that atom can be of another element from one member to the next, as the one that binds comes first. Outside metals each face has its own zero, its vacuum level, so a change of binding energy between faces includes that of their potentials, and spectra wouldn't show it as it stands. Members can differ in their site and coverage, and their own records have the known errors."], "members": [{"member": "bare Ru(0001)", "note": "3d5/2 of surface Ru bonded to H and 9 Ru, and to B of the species; its sort is unchecked against measurements", "r²SCAN": -0.2, "RPBE": -0.2, "PBEsol": -0.2}, {"member": "Ru(0001), with a full layer of H in fcc hollows", "note": "3d5/2 of surface Ru bonded to 3 H and 9 Ru, and to B of the species; its sort is unchecked against measurements", "r²SCAN": 0.08, "RPBE": 0.08, "PBEsol": 0.04}, {"member": "Ru(0001), with a quarter layer of O in hcp hollows (2×2)", "note": "3d5/2 of surface Ru bonded to O and 9 Ru, and to B of the species; its sort is unchecked against measurements", "r²SCAN": -0.05, "RPBE": -0.05, "PBEsol": -0.05}], "agreement": {"margin": 0.1, "all methods": {"on_each_member's_sign": {"agree": 1, "disagree": 0, "too_close_to_tell": 2}, "on_each_pair's_order": {"agree": 2, "disagree": 0, "too_close_to_tell": 1}}, "RPBE against r²SCAN": {"on_each_member's_sign": {"agree": 1, "disagree": 0, "too_close_to_tell": 2}, "on_each_pair's_order": {"agree": 3, "disagree": 0}, "mean_difference": 0.0, "mean_absolute_difference_as_percent_of_the_mean_size": 0.0, "mean_absolute_difference_in_changes_between_members_as_percent_of_their_mean_size": 0.0}, "PBEsol against r²SCAN": {"on_each_member's_sign": {"agree": 1, "disagree": 0, "too_close_to_tell": 2}, "on_each_pair's_order": {"agree": 2, "disagree": 0, "too_close_to_tell": 1}, "mean_difference": -0.0133, "mean_absolute_difference_as_percent_of_the_mean_size": 12.1, "mean_absolute_difference_in_changes_between_members_as_percent_of_their_mean_size": 14.3}}}]}